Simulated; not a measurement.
{"formula": "Rh2Pd2Pt3", "space_group": "C2/m", "property": "Bader charges", "method": {"name": "r²SCAN, with Bader's analysis of the density", "program": "our DFT code", "known_error": "In our tests on over 100 crystals, our DFT code's and VASP's mean charges of an element differed by 0.01 e in the median, and by about 0.3 e at most, in perchlorates, where our DFT code's match a calculation with all the electrons."}, "notes": ["A Bader charge is not an oxidation state: in a salt it's usually smaller, and in an alloy it also counts how the atoms share the space.", "Our own script averages the atoms' charges, and gives any maximum of the density on a bond between two like atoms of a non-metal or metalloid to those atoms.", "Electrons between the atoms, as in an electride, count as an atom's unless the density has a maximum there.", "The values leave out spin–orbit coupling.", "The remaining notes are on the crystal's structure and ground state.", "The magnetic orders were compared without spin–orbit coupling, which is strong on Rh, and can change which is lowest.", "r²SCAN can give a metal moments that are too large, or that the real one lacks, and can choose the wrong order."], "values": {"mean_charges_e": {"Rh": 0.2, "Pd": 0.09, "Pt": -0.19}, "mean_basin_volumes_Å3": {"Rh": 13.8, "Pd": 13.9, "Pt": 16.1}}, "structure": {"cell": {"a": 8.756, "b": 3.874, "c": 6.175, "beta": 98.06}, "sites": [["Rh", "4i", 0.1435, 0, 0.4331], ["Pd", "4i", 0.2877, 0, 0.8549], ["Pt", "2a", 0, 0, 0], ["Pt", "4i", 0.4282, 0, 0.2904]], "relaxed_in": "r²SCAN", "starting_structure": "a calculated one from the Alexandria database"}, "ground_state": {"method": "r²SCAN", "program": "our DFT code", "energy_above_hull_meV_per_atom": 25, "magnetic_order": "ferromagnetic"}, "run_times": {"this_property": ["Our DFT code, r²SCAN single point with Bader charges (7 atoms, 864 k-points, spin-polarised): 61 s on 16 vCPUs (AMD EPYC)."]}}